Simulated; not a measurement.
{"material": "amorphous SiO₂/largely crystalline HfO₂ with an oxide layer of 75% B and 25% Lu", "family": "dipole layers between amorphous silica and largely crystalline hafnia", "design": {"dopant": "Lu", "codopant": "B", "share": 75}, "added_cations_1e14_per_cm2": {"B": 5.44, "Lu": 1.81}, "method": "Learned potentials made this structure. NEP89 quenched the two films, and PET-MAD relaxed them, and then, with every mass set to 25 u, melted the middle of the stack at 5000 K, held it at 3200 K for 4.5 ps, cooled it to 1400 K in 9 ps and then to 100 K, and relaxed it. r²SCAN at 500 eV (PAW, Γ point, dipole correction) then relaxed it for up to 12 steps, towards 0.12 eV/Å. Atoms tagged 0 stayed where the potentials put them, and those tagged 2 moved as one body. The undoped stacks' and crystalline oxides' values were calculated beforehand in the DFT code, with the same PAW files. A threshold shift is the vacuum step of a blank, which is the same stack with a layer of HfO₂, less this stack's.", "check_against_measurements": "This method missed its check: for six elements, differences between mean shifts were 0.32 V off, where 0.25 was allowed and predicting no change gives 0.44. That supports a large change's direction, and not its size. The other quantities are unchecked. No measured shift was compared for B. No measured shift was compared for Lu.", "limits": "There is no silicon channel, gate metal or fixed charge, and the layer was put at the interface by hand. The potentials have no explicit long-range electrostatics. PET-MAD's energies favour large dipoles more than r²SCAN's do, so it probably exaggerates differences between layers. The slab's free faces can set its gap. The melt's height is fixed by an assumed volume for each oxide, which the added thickness mostly repeats.", "note": "This is one small glass. Its step scatters from glass to glass by 0.6 to 1.2 V, depending on the layer, so only the mean of many is a prediction. A state's shares are as the DFT code divides it among the atoms, and another division would give other shares.", "zero_of_the_shifts": "The blank only adds HfO₂ to HfO₂, which should shift nothing, yet its vacuum step lies 0.26 ± 0.05 V from that of the stack with no layer, for an unknown cause. So the zero of these shifts is unsure by about that much, and those from the blank were mostly more negative than the measured ones. This layer's mean shift is negative from the blank and positive from the stack with no layer, so the calculation doesn't show which way it moves a threshold.", "threshold_shift_of_all_cells_V": {"mean": -0.133, "standard_error": 0.079, "cells": 128, "mean_from_the_stack_with_no_layer": 0.132}, "r2SCAN": {"vacuum_step_hafnia_less_silica_eV": -0.983, "slab_gap_eV": 4.305, "highest_filled_state_shares": {"O": 0.93, "Si": 0.02, "Hf": 0.02, "Lu": 0.03, "B": 0.0}, "lowest_empty_state_shares": {"O": 0.4, "Si": 0.0, "Hf": 0.6, "Lu": 0.0, "B": 0.0}, "threshold_shift_V": -0.413, "largest_force_left_eV_per_angstrom": 0.12, "dopants": {"B": {"effective_coordination_number": 2.95, "oxygen_bond_angstrom": 1.37, "share_of_its_oxygens_on_Si": 0.41, "share_of_its_oxygens_on_Hf": 0.53}, "Lu": {"effective_coordination_number": 5.27, "oxygen_bond_angstrom": 2.197, "share_of_its_oxygens_on_Si": 0.27, "share_of_its_oxygens_on_Hf": 0.55}}, "Si_O_Si_bridges": 41, "oxygens_on_one_Si": 14, "O_O_bonds": 0}, "structure_from_the_learned_potentials": {"cell_angstrom": [10.5, 10.5, 29.0], "elements": "O O Si O Si O O O O O Si Si O O O O O O O Si O O Si O O O O O Si O O O O Si O Si O Si O O Si O O O Si O O O Si O Si Si Si Si Si O O O O O O O O O Si Si Si Si O Si O Si O O O Hf O O O O O O O Hf Hf O O O O O Hf Hf O O O O O O Hf Hf O O Hf O Hf O O Hf Hf O Hf Hf O O Hf O Hf O O Hf O O O O O O Hf O Hf O O Hf O O O Hf O Hf Hf O O Hf Hf O Lu B O O O O B O O B O B O O Lu O B B O O", "tags": "11101100100001111100010011001010101110101001101101000000001100000111111121221212111222211121221111211111122112211222122221212222112211121122211211111111111111111111", "positions_angstrom": [[3.56, 5.584, 11.958], [10.216, 4.62, 9.626], [1.301, 0.682, 9.429], [2.556, 7.418, 8.84], [4.907, 0.303, 12.501], [2.329, 0.449, 15.078], [2.048, 0.667, 8.013], [3.734, 3.728, 6.079], [1.269, 9.632, 9.958], [0.396, 8.59, 7.795], [4.088, 7.032, 8.489], [5.14, 9.681, 6.96], [4.251, 5.845, 7.402], [8.146, 9.343, 15.704], [9.828, 4.962, 17.577], [1.479, 7.608, 13.723], [0.23, 7.27, 10.1], [0.846, 5.422, 11.846], [7.866, 5.01, 7.69], [4.957, 4.532, 6.764], [5.914, 10.472, 8.162], [10.373, 1.437, 9.233], [1.022, 4.642, 8.653], [4.654, 8.32, 7.699], [6.484, 0.611, 12.294], [6.558, 8.845, 10.367], [7.579, 8.41, 7.991], [7.849, 2.363, 8.429], [8.097, 0.762, 12.31], [9.134, 9.117, 5.918], [8.694, 7.24, 14.289], [1.551, 3.405, 7.741], [7.245, 4.214, 10.059], [1.189, 8.236, 9.143], [4.703, 0.11, 14.088], [10.234, 5.847, 10.726], [5.383, 7.337, 12.493], [7.139, 3.821, 8.509], [4.443, 9.512, 11.594], [9.204, 5.132, 5.547], [2.291, 4.803, 11.379], [6.347, 9.361, 5.885], [3.873, 10.435, 6.287], [2.253, 4.886, 9.721], [4.954, 5.774, 12.784], [7.524, 7.031, 5.804], [6.228, 5.008, 12.181], [2.238, 1.442, 10.47], [2.306, 0.413, 6.429], [4.037, 1.582, 12.012], [7.704, 5.474, 6.142], [7.001, 9.549, 8.985], [0.225, 5.644, 5.935], [2.143, 3.384, 6.199], [7.676, 8.526, 6.365], [5.615, 3.677, 7.98], [6.231, 4.824, 5.735], [2.024, 1.841, 5.696], [4.774, 7.078, 9.965], [8.494, 1.693, 11.034], [0.423, 7.21, 5.479], [0.58, 5.734, 7.528], [1.295, 9.807, 5.763], [1.266, 4.502, 5.37], [0.193, 8.676, 6.203], [5.266, 8.177, 11.107], [7.641, 4.751, 11.516], [8.76, 1.438, 9.461], [8.737, 5.979, 11.336], [3.942, 0.392, 15.506], [2.321, 0.6, 18.082], [8.56, 7.751, 15.796], [9.198, 6.993, 21.795], [2.232, 5.805, 17.719], [7.449, 9.746, 23.569], [5.701, 8.457, 23.189], [3.932, 5.857, 19.978], [2.203, 4.473, 21.606], [7.666, 1.742, 16.844], [3.952, 2.063, 23.628], [9.25, 3.743, 14.657], [5.831, 1.385, 18.318], [10.498, 2.0, 16.39], [9.205, 3.214, 23.193], [0.45, 0.629, 22.095], [5.706, 4.465, 21.609], [0.454, 2.063, 23.622], [4.765, 5.166, 14.264], [4.175, 8.74, 19.266], [7.524, 0.255, 20.023], [9.199, 8.458, 23.188], [9.028, 4.412, 19.408], [3.946, 9.747, 23.563], [7.45, 7.306, 23.616], [5.545, 6.698, 18.015], [1.734, 8.295, 18.427], [4.137, 1.879, 16.137], [7.397, 5.55, 19.924], [7.45, 5.874, 22.089], [8.969, 0.586, 15.862], [6.951, 8.642, 18.532], [2.417, 3.283, 11.888], [5.708, 10.07, 19.426], [0.431, 0.118, 19.936], [0.376, 6.842, 18.081], [3.948, 7.308, 23.615], [3.95, 4.503, 23.561], [2.396, 4.644, 19.43], [0.496, 1.513, 18.313], [0.446, 9.749, 23.56], [3.949, 5.876, 22.089], [0.098, 3.92, 16.024], [3.106, 6.826, 15.421], [7.454, 2.061, 23.63], [3.951, 0.629, 22.101], [0.452, 4.504, 23.557], [5.552, 4.846, 19.207], [5.704, 9.716, 21.611], [2.201, 6.996, 21.791], [5.705, 3.212, 23.196], [2.203, 1.744, 21.807], [1.967, 8.754, 15.743], [5.7, 6.99, 21.799], [0.452, 5.462, 19.867], [2.198, 9.719, 21.605], [9.203, 4.468, 21.606], [2.203, 3.215, 23.191], [5.704, 1.74, 21.814], [2.437, 9.736, 19.56], [9.583, 7.755, 19.256], [9.201, 1.744, 21.809], [7.452, 0.626, 22.102], [4.076, 3.372, 19.691], [8.378, 3.709, 12.49], [9.632, 0.007, 17.724], [2.199, 8.46, 23.185], [1.847, 4.165, 15.246], [3.833, 2.095, 18.138], [0.45, 5.878, 22.084], [7.455, 4.502, 23.564], [9.194, 9.719, 21.609], [9.087, 9.592, 19.448], [3.556, 4.888, 15.796], [0.451, 7.308, 23.611], [10.051, 8.448, 13.357], [6.931, 2.175, 17.895], [1.886, 3.09, 18.203], [7.48, 7.046, 16.788], [8.932, 9.93, 12.423], [0.132, 10.041, 14.836], [8.701, 3.083, 13.625], [7.154, 3.378, 18.572], [4.369, 9.748, 16.578], [2.903, 2.084, 11.459], [8.308, 10.428, 9.224], [1.448, 9.948, 15.218], [8.508, 1.675, 13.728], [9.828, 2.654, 19.375], [3.629, 7.896, 17.341], [10.043, 7.506, 16.442], [2.144, 7.672, 14.86], [6.677, 7.466, 17.81], [3.98, 0.647, 19.971], [4.537, 4.178, 17.418]]}, "structure_after_r2SCAN": {"cell_angstrom": [10.5, 10.5, 29.0], "elements": "O O Si O Si O O O O O Si Si O O O O O O O Si O O Si O O O O O Si O O O O Si O Si O Si O O Si O O O Si O O O Si O Si Si Si Si Si O O O O O O O O O Si Si Si Si O Si O Si O O O Hf O O O O O O O Hf Hf O O O O O Hf Hf O O O O O O Hf Hf O O Hf O Hf O O Hf Hf O Hf Hf O O Hf O Hf O O Hf O O O O O O Hf O Hf O O Hf O O O Hf O Hf Hf O O Hf Hf O Lu B O O O O B O O B O B O O Lu O B B O O", "tags": "11101100100001111100010011001010101110101001101101000000001100000111111121221212111222211121221111211111122112211222122221212222112211121122211211111111111111111111", "positions_angstrom": [[3.369, 5.758, 11.98], [10.188, 4.613, 9.591], [1.293, 0.683, 9.425], [2.556, 7.418, 8.84], [4.879, 0.482, 12.38], [2.217, 0.613, 14.829], [2.048, 0.667, 8.013], [3.734, 3.728, 6.079], [1.268, 9.634, 9.96], [0.396, 8.59, 7.795], [4.088, 7.032, 8.489], [5.14, 9.681, 6.96], [4.251, 5.845, 7.402], [7.88, 9.637, 15.382], [9.653, 5.297, 17.2], [1.456, 7.854, 13.413], [0.196, 7.28, 10.068], [0.71, 5.442, 11.83], [7.866, 5.01, 7.69], [4.957, 4.532, 6.764], [5.914, 10.472, 8.162], [10.362, 1.406, 9.172], [1.022, 4.642, 8.653], [4.654, 8.32, 7.699], [6.449, 0.822, 12.175], [6.559, 8.851, 10.37], [7.579, 8.41, 7.991], [7.849, 2.363, 8.429], [8.052, 0.997, 12.228], [9.134, 9.117, 5.918], [8.4, 7.518, 13.932], [1.551, 3.405, 7.741], [7.22, 4.206, 10.037], [1.189, 8.236, 9.143], [4.642, 0.242, 13.962], [10.154, 5.86, 10.669], [5.136, 7.609, 12.521], [7.139, 3.821, 8.509], [4.424, 9.738, 11.41], [9.204, 5.132, 5.547], [2.177, 4.88, 11.394], [6.347, 9.361, 5.885], [3.873, 10.435, 6.287], [2.216, 4.923, 9.734], [4.822, 6.009, 12.665], [7.524, 7.031, 5.804], [6.006, 5.435, 11.768], [2.154, 1.482, 10.496], [2.306, 0.413, 6.429], [4.023, 1.776, 11.936], [7.704, 5.474, 6.142], [7.001, 9.549, 8.985], [0.225, 5.644, 5.935], [2.143, 3.384, 6.199], [7.676, 8.526, 6.365], [5.615, 3.677, 7.98], [6.231, 4.824, 5.735], [2.024, 1.841, 5.696], [4.738, 7.16, 9.972], [8.545, 1.919, 10.987], [0.423, 7.21, 5.479], [0.58, 5.734, 7.528], [1.295, 9.807, 5.763], [1.266, 4.502, 5.37], [0.193, 8.676, 6.203], [5.186, 8.326, 11.065], [7.452, 4.924, 11.433], [8.766, 1.471, 9.451], [8.66, 6.023, 11.248], [3.81, 0.646, 15.31], [2.038, 0.98, 17.763], [8.284, 8.047, 15.433], [8.925, 7.369, 21.409], [2.005, 6.147, 17.296], [7.175, 10.122, 23.183], [5.428, 8.833, 22.803], [3.645, 6.205, 19.573], [1.93, 4.849, 21.219], [7.496, 2.062, 16.542], [3.679, 2.439, 23.242], [9.327, 4.044, 14.385], [5.598, 1.801, 17.963], [10.331, 2.228, 16.057], [8.932, 3.591, 22.807], [0.177, 1.005, 21.708], [5.433, 4.841, 21.222], [0.181, 2.439, 23.236], [4.84, 5.28, 14.09], [3.907, 9.049, 19.011], [7.224, 0.581, 19.623], [8.926, 8.834, 22.801], [8.784, 4.79, 19.012], [3.673, 10.124, 23.177], [7.177, 7.682, 23.23], [5.321, 6.991, 17.691], [1.48, 8.608, 18.126], [3.936, 2.183, 15.814], [7.14, 5.924, 19.556], [7.177, 6.25, 21.703], [8.785, 0.846, 15.573], [6.713, 8.933, 18.186], [2.313, 3.361, 11.88], [5.433, 10.404, 18.945], [0.16, 0.442, 19.593], [0.11, 7.197, 17.674], [3.674, 7.684, 23.229], [3.677, 4.879, 23.175], [2.114, 4.991, 19.048], [0.214, 1.824, 18.003], [0.173, 10.125, 23.174], [3.676, 6.252, 21.703], [0.151, 4.159, 15.82], [3.156, 7.096, 15.048], [7.181, 2.437, 23.244], [3.678, 1.005, 21.715], [0.179, 4.88, 23.17], [5.308, 5.166, 18.91], [5.431, 10.092, 21.224], [1.928, 7.372, 21.405], [5.432, 3.588, 22.81], [1.93, 2.12, 21.421], [1.871, 8.918, 15.489], [5.427, 7.366, 21.413], [0.213, 5.857, 19.489], [1.925, 10.095, 21.219], [8.93, 4.844, 21.22], [1.93, 3.591, 22.805], [5.43, 2.116, 21.428], [2.179, 10.081, 19.203], [9.28, 8.054, 18.823], [8.928, 2.12, 21.423], [7.179, 1.003, 21.716], [3.72, 3.698, 19.37], [7.819, 3.881, 12.581], [9.389, 0.302, 17.437], [1.926, 8.836, 22.798], [1.802, 4.434, 14.86], [3.587, 2.418, 17.811], [0.176, 6.254, 21.697], [7.182, 4.878, 23.178], [8.921, 10.095, 21.222], [8.784, 9.884, 19.113], [3.474, 5.145, 15.492], [0.178, 7.684, 23.225], [9.967, 8.615, 13.138], [6.732, 2.539, 17.551], [1.576, 3.488, 17.702], [7.258, 7.322, 16.462], [8.881, 10.165, 12.314], [0.006, 10.224, 14.648], [8.557, 3.342, 13.554], [6.961, 3.742, 18.23], [4.201, 10.119, 16.535], [2.833, 2.186, 11.433], [8.269, 10.46, 9.315], [1.32, 10.127, 14.992], [8.451, 1.91, 13.636], [9.648, 3.064, 19.053], [3.394, 8.104, 17.131], [9.801, 7.852, 16.022], [2.137, 7.903, 14.54], [6.458, 7.753, 17.477], [3.74, 0.994, 19.568], [4.355, 4.45, 17.151]]}, "run_times": ["melt and quench of 2 cells with the learned potential PET-MAD, 64 runs (164 atoms): 1,990 to 3,538 s each on 4 vCPUs (AMD EPYC, Intel Xeon).", "r²SCAN relaxation, 128 runs (164 atoms): 103 to 1,039 s each on 16 vCPUs (AMD EPYC, Intel Xeon).", "HSE06 single point, 4 runs (164 atoms): 439 to 869 s each on 16 vCPUs (AMD EPYC, Intel Xeon)."]}